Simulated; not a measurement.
{"formula": "La3SnTe2", "space_group": "Immm", "property": "phonon-limited electrical resistivity", "method": {"name": "Harmonic phonons and their coupling to the electrons by linear response in r²SCAN, without spin–orbit coupling, and then the Boltzmann equation, whose result our own script scales to the converged plasma energy", "program": "dft", "known_error": "In our tests it gave 0.35 to 1.6 times the measured resistivities of 37 compounds, and typically 0.85 times."}, "notes": ["The mesh of phonons stands for a supercell 14 Å wide. The electrons' smearing of 0.4 eV, with which the phonons were calculated, can hide a weak charge-density wave. For the sums over the Fermi surface, the phonons and their coupling were interpolated onto a much denser mesh.", "The resistivity that is given without an axis is the inverse of the conductivity's mean over directions, the mean free path is a mean too, and the plasma energy a root mean square.", "In our tests on 20 superconductors, λ in r²SCAN was typically 1.5 times the value inferred from experiment."], "caution": "Some of these results are doubtful; see the notes after them.", "structure": {"cell": {"a": 4.619, "b": 6.492, "c": 13.804}, "sites": [["La", "2a", 0, 0, 0], ["La", "4i", 0, 0, 0.3389], ["Sn", "2d", 0.5, 0, 0.5], ["Te", "4j", 0.5, 0, 0.168]], "relaxed_in": "r²SCAN+rVV10", "starting_structure": "a calculated one from the Alexandria database"}, "values": {"resistivity_300K_microohm_cm": 28, "resistivity_by_axis_300K_microohm_cm": {"a": 30, "b": 26, "c": 28}, "resistivity_rise_300K_percent_per_K": 0.35, "resistivity_77K_microohm_cm": 5.4, "resistivity_of_8nm_wire_along_best_of_three_axes_300K_microohm_cm": 46, "current_weighted_mean_free_path_300K_nm": 11, "drude_lifetime_300K_fs": 17, "electronic_thermal_conductivity_by_wiedemann_franz_300K_W_per_m_K": 26, "plasma_energy_eV": 3.2, "plasma_energy_by_axis_eV": {"a": 3.0, "b": 3.3, "c": 3.2}, "root_mean_square_fermi_speed_1e6_m_per_s": 0.6, "states_of_both_spins_at_fermi_level_per_eV_per_atom": 0.37, "electron_phonon_coupling_lambda": 0.2, "transport_electron_phonon_coupling": 0.24, "phonon_energy_below_which_half_of_the_transport_coupling_lies_meV": 14, "phonon_energy_below_which_half_of_the_resistivity_at_77K_lies_meV": 13}, "ground_state": {"method": "r²SCAN+rVV10", "program": "dft", "energy_above_hull_meV_per_atom": 0, "magnetic_order": "none"}, "notes_on_the_results": {"notes": ["The values aren't for the structure given, but for the one to which it relaxes again in r²SCAN without dispersion forces, where its volume is 1.6% larger.", "In μΩ cm, the resistivity is 1207 times the transport coupling, λ_tr, over the square of the plasma energy in eV, times 0.98 for how fully 300 K excites the phonons, and times 0.99 for the rest: the current favours the states that scatter least, and the bands change within kT of the Fermi level. The rise with temperature and the value at 77 K are by Ziman's formula, which at 77 K lay 10 to 80% above the full Boltzmann equation in our tests.", "The wire is a square one along b, the best of three directions at right angles, whose walls scatter every electron diffusely. Wires in other directions may differ: in our two tests on cubic metals, they gave up to 7% more in NiAl, and about twice as much in ReO₃.", "The mean free path isn't scaled to the converged plasma energy, and its convergence with the mesh for the Fermi surface wasn't checked. With an eighth of the points on the mesh for the Fermi surface, the resistivity comes out 4% lower, and changes by up to 5% along single directions, and the wire's differs by 2%. The full mesh's density of states is within 3% of the converged one. The phonons' own mesh wasn't refined. The phonons were calculated directly at none of the wavevectors that would double the primitive cell, so an instability there could be missed."]}, "run_times": {"this_property": ["r²SCAN single point (6 atoms, 48 k-points): 11 s on 4 vCPUs (Intel Xeon).", "r²SCAN relaxation (6 atoms, 192 k-points, 5 steps): 29 s on 4 vCPUs (Intel Xeon).", "r²SCAN relaxation (6 atoms, 432 k-points, 4 steps): 30 s on 16 vCPUs (Intel Xeon).", "r²SCAN DFPT electron–phonon coupling with its ground state, Boltzmann resistivity and Eliashberg equations (6 atoms, 72 k-points, 9-point q-mesh, 1,944-point fine k- and q-mesh): 72 min on 16 vCPUs (Intel Xeon).", "Together these used 19 vCPU-hours."]}}